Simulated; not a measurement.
{"formula": "AgCd2GaS4", "space_group": "Pmn2_1", "property": "Seebeck coefficient against doping and temperature", "of": {"carriers": "electrons"}, "method": {"name": "Boltzmann equation at a constant relaxation time, on HSE06's bands with spin–orbit coupling, as our own script fitted them to its levels and r²SCAN's", "program": "The DFT code and BoltzTraP2 26.3.1", "known_error": "In our only tests with gaps over 1 eV in r²SCAN, on three oxides and TiCoSb, whose gaps reach 2.2 eV, it fell short of all 14 measured coefficients, typically by a third. Our checks add no k-points between the lines that a note describes, so a value can occasionally be off by several times what they show, above all where many bands cross near an edge, as in a supercell."}, "notes": ["Each mass is that of one parabolic band with as many electrons and the same conductivity or Seebeck coefficient.", "The values without an axis are for grains of all orientations side by side.", "While one sign of carrier conducts, the coefficient depends on how the relaxation time changes with energy, and not on its length. The second set of values has scattering in proportion to the density of states, which in doped crystals missed measurements by more, nearly always falling short, and sometimes had the wrong sign.", "The highest power factor is sought among the dopings of 10¹⁷ to 10²¹ per cm³ that give the coefficient the carriers' own sign, and leave the Fermi level within 0.5 eV of the gap.", "Doping only moves the Fermi level in the static crystal's bands, which is crude at 10²¹ per cm³. Phonon drag and polarons are left out, and whether the crystal can be so doped or so heated isn't calculated.", "The remaining notes are on the crystal's structure and ground state.", "r²SCAN puts Cu's and Ag's filled d levels too high, so such a compound's gap is typically 0.6 to 1.1 eV too narrow, and can close."], "values": {"net_doping_per_cm3": [1e+18, 1e+19, 1e+20, 1e+21], "seebeck_coefficient_microvolt_per_K": {"300 K": [-277, -110, -29, null], "600 K": [-368, -182, -57, null], "900 K": [-423, -232, -84, null]}, "seebeck_coefficient_with_scattering_by_density_of_states_microvolt_per_K": {"300 K": [-230, -75, -12, null], "600 K": [-316, -135, -25, null], "900 K": [-368, -179, -40, null]}, "seebeck_coefficient_by_axis_microvolt_per_K": {"a": {"300 K": [null, -110, -29, null], "600 K": [-368, -182, -57, null], "900 K": [-423, -232, -84, null]}, "b": {"300 K": [-277, -110, -29, null], "600 K": [-368, -182, -57, null], "900 K": [-423, -232, -83, null]}, "c": {"300 K": [-278, -110, -29, null], "600 K": [-368, -183, -57, null], "900 K": [-424, -232, -84, null]}}, "conductivity_over_relaxation_time_1e18_per_ohm_m_s": {"300 K": [0.15, 1.4, 11, null], "600 K": [0.14, 1.4, 11, null], "900 K": [0.13, 1.3, 11, null]}, "conductivity_over_relaxation_time_by_axis_1e18_per_ohm_m_s": {"a": {"300 K": [null, 1.4, 11, null], "600 K": [0.13, 1.3, 11, null], "900 K": [0.13, 1.2, 10, null]}, "b": {"300 K": [0.14, 1.4, 11, null], "600 K": [0.13, 1.3, 11, null], "900 K": [0.13, 1.2, 10, null]}, "c": {"300 K": [0.16, 1.5, 12, null], "600 K": [0.15, 1.5, 12, null], "900 K": [0.14, 1.4, 12, null]}}, "fermi_level_above_the_conduction_band_bottom_eV": {"300 K": [-0.01, 0.08, 0.37, null], "600 K": [-0.09, 0.06, 0.36, null], "900 K": [-0.19, 0.01, 0.35, null]}, "conductivity_mass_in_electron_masses": {"300 K": [0.19, 0.2, 0.25, null], "600 K": [0.2, 0.21, 0.25, null], "900 K": [0.21, 0.22, 0.26, null]}, "seebeck_mass_in_electron_masses": {"300 K": [0.18, 0.19, 0.21, null], "600 K": [0.19, 0.19, 0.21, null], "900 K": [0.19, 0.2, 0.21, null]}, "highest_power_factor_over_relaxation_time_1e10_W_per_m_K2_s": {"300 K": 1.7, "600 K": 4.8, "900 K": 8.5}, "doping_at_that_power_factor_per_cm3": {"300 K": 7e+18, "600 K": 2e+19, "900 K": 4e+19}, "seebeck_coefficient_at_that_power_factor_microvolt_per_K": {"300 K": -131, "600 K": -135, "900 K": -136}, "gap_of_these_bands_eV": 2.22}, "structure": {"cell": {"a": 8.178, "b": 6.926, "c": 6.631}, "sites": [["Ag", "2a", 0, 0.1596, 0], ["Cd", "4b", 0.2472, 0.3239, 0.496], ["Ga", "2a", 0, 0.8228, 0.4998], ["S", "2a", 0, 0.1338, 0.6146], ["S", "2a", 0, 0.8201, 0.1557], ["S", "4b", 0.2324, 0.6749, 0.6125]], "relaxed_in": "r²SCAN", "starting_structure": "a measured one from the Crystallography Open Database"}, "ground_state": {"method": "r²SCAN", "program": "dft", "energy_above_hull_meV_per_atom": 0, "magnetic_order": "none"}, "notes_on_the_results": {"notes": ["The bands are r²SCAN's, corrected by a fit to HSE06's own levels at 36 k-points. Near the edges the fit misses a point that is left out of it by about 4 meV, on average.", "The bands have a gap of 2.22 eV, against a gap of 1.58 eV in r²SCAN with spin–orbit coupling.", "Within 0.3 eV of their bottom, the conduction bands have minima at Γ (one valley).", "The sums count the calculated bands' states within 1.2 eV of the band edges, with BoltzTraP2's limit on the Fermi function's argument (fd._FD_XMAX) set to 60. For the second set, our script finds the mean squared velocity at each energy in bins of 0.005 meV, on up to eight randomly shifted k-meshes.", "BoltzTraP2 interpolated the bands from 325 k-points that symmetry leaves distinct, and misses further points near the edges by about 1 meV. The crystal's lattice planes lie up to 8.2 Å apart, so each k-point near a band edge was put on a line of 12 across the zone, at right angles to those planes. As a check, the sums were repeated with lines of half as many, and with a Fourier series that is smoother from one line to the next, each time with other random shifts. That changes the given tables of Seebeck coefficients and conductivities by 5% or less, with a coefficient's size taken as at least 86 μV/K and at most 500. Any that it changes by over 5%, or doesn't give, is null, as is an axis's coefficient wherever its conductivity is. So is any mass or power factor that rests on one, or itself changes by over 10%, or whose best doping isn't settled.", "A Seebeck coefficient is also null where the Fermi level would lie over 0.5 eV beyond the gap, which wasn't calculated."]}, "run_times": {"this_property": ["r²SCAN+SOC single point with band energies, 9 runs (16 atoms, 36 k-points): from 24 s (bands at 3 k-points) to 5.7 min (bands at 79 k-points) on 16 vCPUs, summing to 17 min.", "Gaussian-process model of a hybrid's correction to the bands, 3 runs: 1 to 2 s each on 4 vCPUs (AMD EPYC), summing to 4 s.", "HSE06+SOC single point with band energies, 4 runs (16 atoms, 12 k-points, light settings): from 98 s (bands at 6 k-points) to 3.7 min (bands at 9 k-points) on 32 vCPUs (AMD EPYC), summing to 11 min.", "BoltzTraP2, band interpolation and Boltzmann transport, 3 runs (16 atoms, 18 bands): from 22 s (325 irreducible k-points) to 31 s (229 irreducible k-points) on 4 vCPUs (AMD EPYC), summing to 84 s.", "BoltzTraP2, band interpolation and search for valleys (16 atoms, 18 bands, 96 irreducible k-points): 9 s on 4 vCPUs (AMD EPYC).", "Together these used 10 vCPU-hours."]}}